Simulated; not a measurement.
{"step": "Ru(acac)3* → Ru(CH3C(O)CHC(CH2)O)(acac)2* + H*", "covered_by": "NH*, 6 in the cell, or 3.8 a nm²", "abbreviations": {"acac": "acetylacetonate, C5H7O2"}, "face": "Ru(0001)", "about": "Part of a network of reactions for the thermal atomic layer deposition of Ru on itself. The slab was cut from the crystal at rev-vdW-DF2's lattice (a = 2.711, c = 4.276 Å), and is 6.4 Å thick, with its lowest 50% of atoms held. In rev-vdW-DF2's tests of this slab with Cl, CO and an adatom, a finer k-mesh than the energies' moved an energy of adsorption by up to 0.01 eV (0.5%), a wider cell (where the site was the same) by 0.01 eV (0.6%), and more held layers by 0.07 eV (3.3%), where the percentages are of those energies' mean size.", "method": "Plane-wave PAW DFT in our DFT code. rev-vdW-DF2 made the structures and vibrations, from starts that learned potentials proposed, and r²SCAN+rVV10, optB88-vdW and RPBE are single points on those structures. optB88-vdW is close kin to rev-vdW-DF2, so their agreement shows little. RPBE has no dispersion, so it binds large fragments too weakly, to the slab and to each other. A star marks what is adsorbed. Energies are electronic, with no zero-point energy unless they say so. PET-MAD ran with D3 dispersion. The slab is Ru100, with its lowest 50 atoms held, in a cell of 1.59 nm² by 27.5 Å, with a dipole correction. Its k-mesh is 2×2 shifted for structures and 3×3 shifted for energies, which are extrapolated from a Gaussian smearing of 0.2 eV. Each energy had a search for lower electronic states. rev-vdW-DF2's also tested for a magnet, and the other methods have spin only where it found one. In a bond or a structure the slab's atoms are marked (s) and the layer's (l), and z is from the slab's highest atom under the layer alone. Atoms count as bonded within 1.22 times the sum of their covalent radii plus 0.1 Å, and hollows of different stacking aren't told apart. Wavenumbers are with the slab held still, so by the reduced mass the stretch of a bond to one of its atoms is too low, by up to about half where that atom is much the lighter. The layer is held still too, so the stretch of a heavy atom's bond to one of its light atoms can be several times too low. The layer's copies are spectators, and whatever the equation names is added to them. Every structure has that same count, which stay whole on the slab but are arranged anew, and its energy is taken against the layer alone, as its own search arranged it, which needn't be the lowest way. What is added can squeeze the spectators into the rest of a small cell, which can cost more than on a wide face at this coverage. Only a metal atom that is added, bare or in a complex, may bond to spectators, and not if one of its ligands is their like. Any other bond to one counts as another species, and so as another step. Whether such a layer would form, or last at a process's temperature, isn't tested here. Each reactant and product is at its lowest found, in a cell of its own with the whole layer. But Ru(acac)3* was sought by landing the free molecule, so a lower form may lie behind a barrier. A path may pass through such a form, and the values still count from the given one.", "the_layer_alone_in_rev-vdW-DF2": {"copies_by_their_bonds": {"N to 3 Ru": 6}}, "search": "The learned potential PET-MAD began 18 scans and 40 guesses with the bonds half made, tried tops in 64 further arrangements of the spectators, and refined the lowest. DFT tried 3 of its lowest paths, and a lower one may exist. Moves between sites, of the spectators too, are taken to be faster than the step.", "known_errors": ["Against 15 barriers of small molecules on Ru, Rh, Ir and NiAl, derived from measurements (three are those of functionals that match molecular beams, one of them RPBE), the mean absolute error was 0.41 eV (46% of the mean size) in rev-vdW-DF2, 0.50 (55%) in r²SCAN+rVV10, 0.35 (39%) in optB88-vdW and 0.16 (18%) in RPBE. On average rev-vdW-DF2 put the 7 from the gas 0.56 eV (77%) too low, the 5 splittings on the surface 0.29 eV (31%) too low and the 3 recombinations 0.28 eV (22%) too high. In rev-vdW-DF2, 29 differences between them of over 0.2 eV (0.87 on average) were 58% off, and 86% had the right sign. So rev-vdW-DF2 missed our pass mark (0.2 eV and 25%, with differences under 50% off and 85% right in sign). RPBE met it. Trends between faces are barely tested. No measured case had a halogen, a precursor or a large ligand, or was on Mo or a silicide.", "In all 26 whole reactions that were checked against tabulated enthalpies (of metal halides, carbonyls and RuO₄), all four methods put the way from the gaseous precursor to the film too far uphill, by a mean 1.6 to 1.9 eV a molecule (47% to 57% of the mean size). Their spread doesn't show this error, and how it's shared among the steps is unknown.", "That check is of clean faces. Among spectators only two values were checked, water's binding among O on Ru and CO's barrier to burning among O on Rh (with 0.44 of a layer, against the measured 0.5), and the mean absolute error was 0.18 eV (20% of the mean size) in rev-vdW-DF2, 0.33 (37%) in r²SCAN+rVV10, 0.18 (21%) in optB88-vdW and 0.27 (30%) in RPBE. These are too few for a pass.", "A lower arrangement may exist. A fragment that is no step's reactant has seldom had such a start.", "Of 161 random states and tops on covered faces, a search twice as long from another seed found one lower by over 0.1 eV for 29 (18%), by 1.12 eV at most, and only a higher one for 25. It found one for 1 of the 2 that had none.", "In 14 random cases with no spin in the narrower cells, VASP's r²SCAN+rVV10 gave the saddles' heights over their two ends within 0.008 eV of this program's on average (1.0% of their mean size), and 0.04 eV at worst."], "outcome": "The top is a saddle that was converged on DFT's forces, with a negative curvature along its mode. DFT relaxations from its two sides gave the structures before and after it. Those could stop at 0.05 eV/Å, so either may be a shelf and no true minimum.", "top_above_the_reactants_eV": {"covered": {"rev-vdW-DF2": 0.13, "r²SCAN+rVV10": 0.02, "optB88-vdW": 0.25, "RPBE": 0.17, "range": "0.23 eV, 161% of their mean size (0.23 eV without RPBE)"}, "clean": {"rev-vdW-DF2": 0.24, "r²SCAN+rVV10": 0.13, "optB88-vdW": 0.34, "RPBE": 0.28}}, "top_above_the_free_molecule_eV": {"covered": {"rev-vdW-DF2": -2.09, "r²SCAN+rVV10": -2.72, "optB88-vdW": -1.99, "RPBE": 2.37, "range": "5.09 eV, 222% of their mean size (0.73 eV without RPBE)", "signs": "differ, but only by RPBE's"}, "clean": {"rev-vdW-DF2": -3.06, "r²SCAN+rVV10": -3.75, "optB88-vdW": -2.89, "RPBE": 1.29}}, "rise_of_the_top_from_the_clean_face_eV": {"rev-vdW-DF2": 0.97, "r²SCAN+rVV10": 1.03, "optB88-vdW": 0.9, "RPBE": 1.08, "range": "0.18 eV, 18% of their mean size (0.13 eV without RPBE)", "signs": "agree"}, "rates": {"about": "By transition-state theory, at kT/h over the highest in free energy of the top and the two sides, with no tunnelling, diffusion or count of equivalent paths. Where two fragments meet, a constant is per site, and is to be multiplied by both coverages. The adsorbate's atoms vibrate harmonically on a rigid slab, with imaginary modes and those under 50 cm⁻¹ raised to that, which understates the entropy of what is loosely bound. They leave out the layer's own vibrations and the entropy of its arrangements. The products apart have no energy here, so no rise to them is counted.", "°C": [200, 300, 400], "forward": {"rev-vdW-DF2_zero_point_change_to_the_top_eV": -0.16, "rev-vdW-DF2_prefactor_over_the_top_at_300_°C_per_s": "1.0e+13", "log10_rate_constant_per_s": {"rev-vdW-DF2": [13.0, 13.1, 13.1], "r²SCAN+rVV10": [13.0, 13.1, 13.1], "optB88-vdW": [12.0, 12.2, 12.4], "RPBE": [12.9, 12.9, 13.0], "range": [1.0, 0.9, 0.7], "range_without_RPBE": [1.0, 0.9, 0.7]}}, "from_the_gas": {"about": "Of an ideal gas that is trapped at every collision, and then either leaves or takes this step, on 15 sites a nm². It assumes a free way to where the path begins, which may be a ready hole in the layer, so the real chance may be orders of magnitude lower.", "collisions_per_site_and_s_at_10_Pa": [4000.0, 3700.0, 3400.0], "log10_chance_per_collision_if_the_way_in_is_free": {"rev-vdW-DF2": [0.0, 0.0, 0.0], "r²SCAN+rVV10": [0.0, 0.0, 0.0], "optB88-vdW": [0.0, 0.0, 0.0], "RPBE": [-33.5, -29.4, -26.5], "range": [33.5, 29.4, 26.5], "range_without_RPBE": [0.0, 0.0, 0.0]}}}, "in_rev-vdW-DF2": {"apart": {"Ru(acac)3*": "Ru to 1 Ru; C to 1 Ru (×5); O to 1 Ru (×2); O to 2 Ru"}, "along_the_path": {"before": {"eV_against_the_top_on_the_structures_mesh": -0.1, "parting_C2–H4_Å": 1.14, "bonded": "C to 1 Ru (×4); O to 1 Ru (×3)"}, "top": {"eV_against_the_top_on_the_structures_mesh": 0.0, "parting_C2–H4_Å": 1.42, "bonded": "C to 1 Ru (×6); H to 1 Ru; O to 1 Ru (×3)"}, "after": {"eV_against_the_top_on_the_structures_mesh": -0.52, "parting_C2–H4_Å": 2.27, "bonded": "C to 1 Ru (×4); H to 3 Ru; O to 1 Ru (×3); H to 1 Ru"}}, "at_the_top": {"bonds_to_the_slab_Å": {"C2–Ru(s)": [2.29], "H4–Ru(s)": [1.73], "C6–Ru(s)": [2.42], "O7–Ru(s)": [2.1], "C8–Ru(s)": [2.18], "C10–Ru(s)": [2.53], "O15–Ru(s)": [2.16], "C34–Ru(s)": [2.2], "O35–Ru(s)": [2.03], "C36–Ru(s)": [2.25]}, "own_bonds_Å": {"C2–C6": 1.46, "Ru1–O7": 2.05, "C6–O7": 1.36, "C6–C8": 1.45, "C8–C10": 1.43, "C10–C11": 1.51, "Ru1–O15": 2.1, "C10–O15": 1.36, "C16–C20": 1.51, "Ru1–O21": 2.01, "C20–O21": 1.28, "C20–C22": 1.41, "C22–C24": 1.4, "C24–C25": 1.51, "Ru1–O29": 2.02, "C24–O29": 1.29, "C30–C34": 1.52, "Ru1–O35": 2.06, "C34–O35": 1.43, "C34–C36": 1.5, "C36–C38": 1.45, "C38–C39": 1.51, "Ru1–O43": 2.03, "C38–O43": 1.27}, "bader_charge_e": -1.27, "bader_charges_e": {"Ru1": 1.46, "C2": -0.1, "C6": 0.5, "O7": -1.04, "C8": -0.09, "C10": 0.52, "C11": -0.01, "O15": -1.05, "C16": 0.02, "C20": 0.74, "O21": -1.07, "C22": -0.07, "C24": 0.72, "C25": 0.02, "O29": -1.08, "C30": 0.03, "C34": 0.34, "O35": -0.98, "C36": -0.16, "C38": 0.78, "C39": 0.01, "O43": -1.08}, "work_function_eV": {"the_layer_alone": 4.18, "with_it": 3.53}, "moment_of_the_cell_μB": 0.25, "wavenumbers_cm-1": "799i 34 46 57 62 74 75 81 85 98 100 115 124 128 167 175 183 188 203 215 221 229 242 243 249 249 256 262 283 292 313 321 339 376 379 393 417 420 426 447 447 475 480 517 529 531 541 592 598 605 611 641 669 674 685 763 781 783 786 844 869 887 899 922 932 934 971 978 985 993 1000 1008 1009 1011 1013 1039 1068 1071 1105 1128 1171 1185 1214 1256 1263 1269 1310 1327 1336 1344 1346 1348 1367 1385 1396 1399 1407 1416 1416 1419 1420 1421 1426 1442 1448 1475 1502 1509 1651 2771 2826 2893 2909 2920 2940 2944 2978 2978 2980 2997 2997 3008 3016 3030 3044 3045 3054 3060 3101", "to_the_nearest_spectators_Å": ["H37–N(l) 2.58", "H9–N(l) 2.70", "H4–N(l) 2.73"], "structure_Å": "Ru1 0.00 0.00 2.98; C2 1.63 -3.71 2.27; H3 2.56 -4.03 2.76; H4 1.54 -4.78 1.34; H5 0.72 -4.03 2.81; C6 1.58 -2.30 1.94; O7 0.34 -1.72 1.91; C8 2.76 -1.47 2.07; H9 3.64 -1.97 2.49; C10 2.81 -0.04 2.07; C11 4.00 0.63 2.69; H12 4.86 -0.05 2.78; H13 3.69 1.00 3.68; H14 4.33 1.54 2.13; O15 1.71 0.76 2.04; C16 0.23 3.38 5.60; H17 -0.85 3.56 5.70; H18 0.62 4.11 4.88; H19 0.72 3.54 6.57; C20 0.46 1.98 5.08; O21 -0.24 1.69 4.04; C22 1.38 1.13 5.73; H23 1.86 1.52 6.62; C24 1.70 -0.19 5.36; C25 2.64 -0.99 6.22; H26 2.15 -1.92 6.54; H27 2.98 -0.44 7.10; H28 3.52 -1.29 5.62; O29 1.26 -0.81 4.33; C30 -3.50 1.40 3.00; H31 -3.35 2.48 2.83; H32 -3.08 1.13 3.99; H33 -4.59 1.21 3.00; C34 -2.82 0.59 1.91; O35 -1.44 0.93 1.84; C36 -3.01 -0.90 2.02; H37 -4.08 -1.17 2.02; C38 -2.40 -1.61 3.12; C39 -3.01 -2.91 3.58; H40 -2.23 -3.57 3.99; H41 -3.54 -3.42 2.76; H42 -3.73 -2.71 4.39; O43 -1.43 -1.17 3.81; Ru(s) 1.69 -3.72 -0.02; Ru(s) 0.25 -1.40 -0.16; Ru(s) 3.02 -1.33 -0.09; Ru(s) 1.65 0.97 -0.11; Ru(s) -3.68 1.00 -0.08; Ru(s) -1.06 0.96 -0.16; Ru(s) -2.45 -1.41 -0.11; N(l) -6.44 -0.54 1.18; N(l) 5.72 -3.05 1.16; N(l) -1.14 -5.25 1.18"}}, "notes": ["In RPBE the reactant lies above the free molecule at this structure, so barriers and rates from that state mean little there."], "doubts": ["The barrier to getting through the layer from the gas has no estimate here, and may be what limits this step."], "run_times": ["a search for a fragment's layers with the learned potential PET-MAD (162 atoms): 2,599 s on 16 vCPUs (AMD EPYC).", "anneals by molecular dynamics, and relaxations with a learned potential, and not DFT (112 atoms): 93 s on one shared H100.", "relaxations with a learned potential, and not DFT (112 atoms): 1 s on one shared H100.", "rev-vdW-DF2 relaxation of a slab in our DFT code, 4 runs (112 atoms): 84 to 139 s each on 16 vCPUs (AMD EPYC).", "rev-vdW-DF2 single point on a slab in our DFT code, with a search for lower electronic states, 3 runs (112 atoms): 53 to 820 s each on 16 vCPUs (AMD EPYC).", "a search for a fragment's poses with the learned potential PET-MAD (143 atoms): 813 s on 16 vCPUs (AMD EPYC).", "a search for a step's saddles with the learned potential PET-MAD, 2 runs (143 to 155 atoms): 1,744 to 2,492 s each on 16 vCPUs (AMD EPYC, Intel Xeon).", "a search for a fragment's poses among spectators with the learned potential PET-MAD (155 atoms): 750 s on 16 vCPUs (AMD EPYC).", "rev-vdW-DF2 search for a saddle and its ends in our DFT code, with the learned potential PET-MAD choosing the steps (155 atoms): 11,476 s on 16 vCPUs (Intel Xeon).", "r²SCAN+rVV10 single point on a slab in our DFT code, with a search for lower electronic states (112 atoms): 317 s on 16 vCPUs (AMD EPYC).", "optB88-vdW single point on a slab in our DFT code, with a search for lower electronic states (112 atoms): 142 s on 16 vCPUs (AMD EPYC).", "RPBE single point on a slab in our DFT code, with a search for lower electronic states (112 atoms): 80 s on 16 vCPUs (AMD EPYC).", "rev-vdW-DF2 single point on a slab in our DFT code, with a search for lower electronic states (155 atoms): 2,057 s on 32 vCPUs (Intel Xeon).", "r²SCAN+rVV10 single point on a slab in our DFT code, with a search for lower electronic states (155 atoms): 1,859 s on 32 vCPUs (Intel Xeon).", "optB88-vdW single point on a slab in our DFT code, with a search for lower electronic states (155 atoms): 745 s on 32 vCPUs (AMD EPYC).", "RPBE single point on a slab in our DFT code, with a search for lower electronic states (155 atoms): 459 s on 32 vCPUs (AMD EPYC).", "rev-vdW-DF2 force constants of an adsorbate by finite differences in our DFT code, 8 runs (155 atoms): 3,713 to 12,766 s each on 16 vCPUs (AMD EPYC, Intel Xeon)."]}